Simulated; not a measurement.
{"formula": "LaSiF7", "space_group": "P2_1/m", "property": "relaxed structure and formation energy", "method": {"name": "r²SCAN", "program": "dft", "known_error": "On oxides and halides in our tests, it missed measured formation enthalpies by 0.07 eV per atom and volumes by 1% on average. Its competing phases and elements may have used any of our builds. Put on one zero, their energies agreed within 0.13 meV per atom in nine of ten, but about one magnetic run in fifty ended in another state."}, "notes": ["A learned potential took the relaxation's first steps, and DFT finished it. No distortion of lower symmetry was looked for, except any that an order of spins or orbitals brings, so the crystal may be unstable against one.", "The hull is built from a list of measured and predicted phases of these elements, in the same method. Most of those were relaxed by a learned potential and then loosely by DFT, which in a few left the potential's cell as it was.", "A label such as F1 counts that element's sites, in the structure's order.", "The formation energy is relative to double hcp La, diamond Si and F₂ molecules.", "Our list of phases has no other structure of this formula, so none was compared.", "The gap of a halide in r²SCAN is typically 25 to 35% too narrow, by our tests."], "values": {"formation_energy_eV_per_atom": -3.905, "energy_above_hull_meV_per_atom": 0, "cohesive_energy_eV_per_atom": 5.54, "band_gap_eV": 6.82, "gap_is_direct": true, "least_direct_gap_eV": 6.82, "density_g_per_cm3": 4.13, "volume_Å3_per_atom": 13.4, "magnetic_order": "none", "dimensions_of_bonding": 3, "is_polar": false, "nearest_neighbours_Å": {"Si–F": 1.68, "La–F": 2.35}, "neighbours": {"La": "9 F at 2.35 to 2.67 Å", "Si": "6 F (4 at 1.68, 1 at 1.69 and 1 at 1.70 Å) [SiF₆ octahedron]", "F1, F2, F4 and F5": "1 Si at 1.68 to 1.70 Å and 1 La at 2.43 to 2.46 Å", "F3": "3 La (1 at 2.35 and 2 at 2.67 Å)"}, "shortest_distances_of_other_pairs_Å": {"La–Si": 3.98}, "lowest_mixture_of_other_formulas": [{"formula": "SiF4", "space_group": "I-43m", "share_of_atoms": 0.556, "formation_energy_eV_per_atom": -3.381, "structure_is_from": "the Materials Project"}, {"formula": "LaF3", "space_group": "P-3c1", "share_of_atoms": 0.444, "formation_energy_eV_per_atom": -4.508, "structure_is_from": "the Materials Project"}], "energy_above_that_mixture_meV_per_atom": -23}, "structure": {"cell": {"a": 6.22, "b": 4.983, "c": 7.948, "beta": 101.75}, "sites": [["La", "2e", 0.1689, 0.25, 0.1838], ["Si", "2e", 0.3025, 0.25, 0.7155], ["F", "2e", 0.2628, 0.25, 0.4991], ["F", "2e", 0.343, 0.25, 0.9341], ["F", "2e", 0.8862, 0.25, 0.9368], ["F", "4f", 0.108, 0.0121, 0.7067], ["F", "4f", 0.498, 0.0136, 0.7255]], "relaxed_in": "r²SCAN", "before_relaxation": {"source": "a guess, made by putting other elements into another crystal's structure, and relaxing or resizing it with learned potentials", "space_group": "P2_1/m", "cell": {"a": 6.197, "b": 5, "c": 7.938, "beta": 101.75}, "sites": [["La", "2e", 0.1678, 0.25, 0.1818], ["Si", "2e", 0.3027, 0.25, 0.7141], ["F", "2e", 0.2623, 0.25, 0.4978], ["F", "2e", 0.3443, 0.25, 0.9337], ["F", "2e", 0.8828, 0.25, 0.9368], ["F", "4f", 0.1074, 0.013, 0.7062], ["F", "4f", 0.4987, 0.0142, 0.7243]]}}, "notes_on_the_results": {"notes": ["Through its 9 F, La shares edges with 2 La, and corners with 2 La and 6 Si. Through its 6 F, Si shares corners with 6 La.", "The relaxed crystal is itself among the listed phases, one built by analogy with a form of EuSnF₇.", "No moments survive from a start with parallel spins.", "The band gap is direct, at the zone-boundary point k = (0.5, 0, 0). The conduction bands are as low at the zone-boundary point k = (0.5, 0, −0.5), to within 0.01 eV. Here k is in the reciprocal axes of the conventional cell."]}, "run_times": {"relaxation_and_ground_state": ["The learned potential PET-MAD, first guess at the structure, which DFT may not use (18 atoms): 11 s on 4 vCPUs (AMD EPYC).", "r²SCAN single point (18 atoms, 40 k-points, spin-polarised): 20 s on 4 vCPUs (AMD EPYC).", "r²SCAN single point (18 atoms, 150 k-points): 9 s on 16 vCPUs (AMD EPYC).", "r²SCAN relaxation (18 atoms, 40 k-points, 7 steps): 9 s on 16 vCPUs (AMD EPYC).", "r²SCAN single point with band energies (18 atoms, 40 k-points, bands at 99 k-points): 12 s on 16 vCPUs (AMD EPYC).", "r²SCAN single point with band energies (18 atoms, 40 k-points, bands at 30 k-points): 16 s on 4 vCPUs (AMD EPYC).", "Together these used 11 vCPU-minutes."]}}